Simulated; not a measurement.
{"formula": "MnRh2S4", "space_group": "Fd-3m", "property": "infrared spectrum", "method": {"name": "r²SCAN, from the harmonic vibrations at Γ and the Born charges, with those charges from Berry phases, and with the electronic permittivity in HSE06", "program": "dft", "known_error": "In our tests of r²SCAN on 200 measured infrared and Raman lines of 41 crystals, half of the frequencies were within 1.6% and nine in ten within 7%, soft ones worst, but no intensity was compared with a measurement; none of those tests was on a magnet."}, "notes": ["In our tests HSE06's electronic permittivity was 5% below the measured one in MnO, and 7 to 25% below PBEsol+U's in four oxides.", "By symmetry, the optical modes are A1g + Eg + 3T2g, seen in Raman spectra alone; 4T1u, seen in infrared spectra alone; and 2A2u + 2Eu + T1g + 2T2u, seen in neither.", "Only a few kinds of bond are examined in naming a mode's motion, so it may also stretch others.", "The lines are at their harmonic, transverse frequencies. Stability away from Γ wasn't calculated. Intensities are areas, averaged over directions and for a mole of the formula as it's written. A relative one has the largest as 100, and is null where symmetry forbids the line. Only the main shares of the kinetic energy are given.", "The remaining notes are on the crystal's structure and ground state.", "r²SCAN can choose the wrong magnetic order, or give one to a crystal that really has none."], "caution": "The crystal's structure or ground state is in some doubt; see the notes after the results.", "values": {"infrared_active_lines": 4, "strongest_line_cm-1": 334, "its_intensity_km_per_mol": 310, "total_intensity_km_per_mol": 597, "highest_polar_longitudinal_frequency_cm-1": 346, "lines": [{"frequency_cm-1": 129, "symmetry": "T2u", "relative_intensity": null, "raman_active": false, "kinetic_energy": "Rh 73%, S 27%"}, {"frequency_cm-1": 142, "symmetry": "T2g", "relative_intensity": null, "raman_active": true, "kinetic_energy": "Mn 85%, S 15%"}, {"frequency_cm-1": 148, "symmetry": "T1u", "relative_intensity": 15, "raman_active": false, "kinetic_energy": "Mn 55%, Rh 30%, S 15%"}, {"frequency_cm-1": 211, "symmetry": "Eu", "relative_intensity": null, "raman_active": false, "kinetic_energy": "Rh 89%"}, {"frequency_cm-1": 220, "symmetry": "T1u", "relative_intensity": 7, "raman_active": false, "kinetic_energy": "Rh 76%, Mn 21%"}, {"frequency_cm-1": 264, "symmetry": "A2u", "relative_intensity": null, "raman_active": false, "kinetic_energy": "Rh 99%"}, {"frequency_cm-1": 272, "symmetry": "T1g", "relative_intensity": null, "raman_active": false, "kinetic_energy": "S 100%", "motion": "stretches Rh–S"}, {"frequency_cm-1": 286, "symmetry": "Eg", "relative_intensity": null, "raman_active": true, "kinetic_energy": "S 100%", "motion": "stretches Rh–S"}, {"frequency_cm-1": 303, "symmetry": "T2u", "relative_intensity": null, "raman_active": false, "kinetic_energy": "S 73%, Rh 27%", "motion": "stretches Rh–S"}, {"frequency_cm-1": 305, "symmetry": "Eu", "relative_intensity": null, "raman_active": false, "kinetic_energy": "S 89%", "motion": "stretches Rh–S"}, {"frequency_cm-1": 323, "symmetry": "T2g", "relative_intensity": null, "raman_active": true, "kinetic_energy": "S 92%"}, {"frequency_cm-1": 334, "symmetry": "T1u", "relative_intensity": 100, "raman_active": false, "kinetic_energy": "S 83%", "motion": "stretches Mn–S and Rh–S"}, {"frequency_cm-1": 336, "symmetry": "T1u", "relative_intensity": 71, "raman_active": false, "kinetic_energy": "S 66%, Rh 34%", "motion": "stretches Rh–S"}, {"frequency_cm-1": 337, "symmetry": "A2u", "relative_intensity": null, "raman_active": false, "kinetic_energy": "S 99%", "motion": "stretches Mn–S and Rh–S"}, {"frequency_cm-1": 358, "symmetry": "T2g", "relative_intensity": null, "raman_active": true, "kinetic_energy": "S 93%", "motion": "stretches Mn–S and Rh–S"}, {"frequency_cm-1": 375, "symmetry": "A1g", "relative_intensity": null, "raman_active": true, "kinetic_energy": "S 100%", "motion": "stretches Mn–S and Rh–S"}]}, "structure": {"origin_choice": 2, "cell": {"a": 10.012}, "sites": [["Mn", "8a", 0.125, 0.125, 0.125], ["Rh", "16d", 0.5, 0.5, 0.5], ["S", "32e", 0.2631, 0.2631, 0.2631]], "relaxed_in": "r²SCAN", "starting_structure": "a calculated one from the Alexandria database"}, "ground_state": {"method": "r²SCAN", "program": "dft", "energy_above_hull_meV_per_atom": 0, "magnetic_order": "antiferromagnetic"}, "notes_on_the_results": {"notes": ["The Born charges, as means over directions and each element's atoms, are 1.85 for Mn, 0.99 for Rh and −0.96 for S. A line's dipole needn't follow from the mean Born charges, since their principal values run from 0.76 to 1.44 for Rh and from −1.29 to −0.79 for S. A flat surface's strongest phonon polariton, at which the permittivity is −1, lies at 345 cm⁻¹.", "The remaining notes are on the crystal's structure and ground state.", "Without a U, the gap in r²SCAN of a compound with moments on an open d shell can be several times too narrow."]}, "run_times": {"this_property": ["r²SCAN finite-difference Γ-point phonons with their ground state (14 atoms, 5×5×5 k-mesh, spin-polarised): 3.0 min on 16 vCPUs (Intel Xeon).", "r²SCAN single point with Berry-phase polarisation (14 atoms, 6×6×6 k-mesh, spin-polarised): 19 s on 4 vCPUs (Intel Xeon).", "r²SCAN single point with Berry-phase polarisation, 4 runs (14 atoms, 6×6×6 k-mesh, spin-polarised): 32 to 47 s each on 16 vCPUs (Intel Xeon), summing to 2.5 min.", "HSE06 single point (14 atoms, 3×3×3 k-mesh, spin-polarised): 48 s on 16 vCPUs (Intel Xeon).", "HSE06 DFPT permittivity and Born charges with their ground state (14 atoms, 3×3×3 k-mesh, further k-points of its own for the field's response, spin-polarised): 7.9 min on 32 vCPUs (Intel Xeon).", "Together these used 5.9 vCPU-hours."]}}